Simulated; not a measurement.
{"formula": "La2HfCo", "space_group": "Pnma", "property": "electric field gradients and quadrupole couplings", "method": {"name": "r²SCAN", "program": "dft", "known_error": "In our tests on 74 crystals, 83 quadrupole couplings of various elements lay typically 10% from the measured ones, and within 25% four times in five, though small ones can be far off."}, "notes": ["The gradients are for atoms at rest. Vzz is the tensor's principal value of largest size. A coupling is the size of eQVzz/h, for the isotope's tabulated quadrupole moment Q (Stone, IAEA, INDC(NDS)-0833, 2021).", "Spin–orbit coupling is left out, which can move the gradients at and beside Hf. In our tests it moved some heavy elements' by next to nothing, and Bi's in Bi₂Se₃ by over half."], "caution": "Some of these results are doubtful; see the notes after them.", "values": {"sites": {"La": {"Vzz_1e21_V_per_m2": 9.47, "asymmetry": 0.91, "isotope": "139La", "quadrupole_coupling_size_MHz": 47.1, "highest_NQR_line_MHz": 9.21}, "Hf": {"Vzz_1e21_V_per_m2": -19.2, "asymmetry": 0.24, "isotope": "177Hf", "quadrupole_coupling_size_MHz": 1565, "highest_NQR_line_MHz": 333}, "Co": {"Vzz_1e21_V_per_m2": -8.33, "asymmetry": 0.33, "Vzz_axis": "along b", "isotope": "59Co", "quadrupole_coupling_size_MHz": 84.6, "highest_NQR_line_MHz": 17.9}}}, "structure": {"cell": {"a": 6.683, "b": 9.872, "c": 6.312}, "sites": [["La", "8d", 0.1886, 0.0703, 0.1771], ["Hf", "4c", 0.0586, 0.25, 0.6794], ["Co", "4c", 0.3848, 0.25, 0.484]], "relaxed_in": "r²SCAN", "starting_structure": "a guess, made by putting other elements into a known structure and scaling its cell"}, "ground_state": {"method": "r²SCAN", "program": "dft", "energy_above_hull_meV_per_atom": 305, "magnetic_order": "none"}, "notes_on_the_results": {"notes": ["By Löwdin's projections, Co's d orbitals hold 7.94 electrons, and dxy + dx²−y² − (dxz + dyz)/2 − dz² is −0.05, with z along the axis of Vzz. These counts move charge from anions to cations, so they compare only between sites with like neighbours, and to about 0.03 electron. A positive imbalance makes Vzz more positive, but uneven p orbitals, which aren't counted, often outweigh it.", "At La and Hf, a coarser mesh of k-points may change the gradient by up to a quarter, or by 0.04 × 10²¹ V/m² where it is small.", "Where the asymmetry is near 1, Vzz's sign and axis say little."]}, "run_times": {"this_property": ["r²SCAN single point with electric field gradients, 2 runs (16 atoms): 26 s (480 k-points) and 28 s (216 k-points) on 16 vCPUs.", "r²SCAN single point (16 atoms, 216 k-points): 48 s on 16 vCPUs (Intel Xeon).", "Together these used 27 vCPU-minutes."]}}